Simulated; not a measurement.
{"series": "Wet etching of SiF₃–C₆H₅, with 3 further water molecules", "what_changes": "the etchant", "about": "These values are gathered from the members' own records, and the series may have further members that aren't given here. A pair of members is compared in the methods that have both. The methods disagree on it if two put it in opposite orders, each by more than any stated margin, and it's otherwise too close to tell if one is within that margin. Signs are counted likewise. A percentage is null where the mean size is within the margin. Agreement between methods doesn't show that they're right.", "quantities": [{"quantity": "the free-energy barrier at 25 °C, in kJ/mol, as the largest rise from the separate reactants, their complex or an intermediate", "methods_and_checks": ["Each cluster is a free molecule, whose name gives the bond that breaks after a dash, or as atoms 1 and 2 of its SMILES, and one step's rate isn't a film's etch rate. The functionals' values are def2-TZVPD single points by PySCF 2.15.1, in SMD water unless another continuum is named, on B3LYP-D4's structures, which a learned potential proposed, and with B3LYP-D4's vibrations. Any CCSD(T) is Psi4 1.11's DLPNO, with MP2's correction to the basis limit and ωB97M-V's solvation. The separate reactants are the cluster alone, and the etchant with its waters, each at 1 mol/L but for water, which is pure. Every method's barrier is along the path whose top is the lowest found by ωB97M-V, though it may start from a minimum beside that path, and every method's highest free energy is on that same path, which needn't be the lowest by the other methods. These calculations missed their check against measurements. ωB97M-V's barriers are 13 kJ/mol (17%) off on average for molecules in water, and order 49 of 53 clearly different pairs rightly, but its differences are about as far off as the measured ones are large. Against films' etch rates it's 27 kJ/mol (30%) off for Si, Ge and their compounds, and 44 (54%) too low for metals' oxides. It orders only 24 of 35 clear pairs of films rightly, and wrongly makes nitride faster than silica in dilute HF, and Ge slower than Si in H₂O₂.", {"for": ["OH⁻", "H₃O⁺ (hydrolysis)"], "about": "Water's own path also runs in such a bath, so a barrier above water's doesn't mean that this etchant slows the step."}, {"for": ["H₃O⁺ (hydrolysis)"], "about": "H₃O⁺ has to stay beside the bond, and one of its own few waters attacks, so its barrier is probably higher than in a bath. "}], "members": [{"member": "water", "note": "Associative.", "ωB97M-V": 121.4, "PBE0-D3(BJ)": 116.1, "r²SCAN-D4": 99.1, "LC-ωPBE-D3(BJ)": 119.9, "ωB97M-V in C-PCM": 128.1}, {"member": "OH⁻", "note": "Associative.", "ωB97M-V": 131.9, "PBE0-D3(BJ)": 126.9, "r²SCAN-D4": 113.4, "LC-ωPBE-D3(BJ)": 134.7, "ωB97M-V in C-PCM": 125.3}, {"member": "H₃O⁺ (hydrolysis)", "note": "Associative.", "PBE0-D3(BJ)": 141.1, "r²SCAN-D4": 125.7, "LC-ωPBE-D3(BJ)": 146.9, "ωB97M-V in C-PCM": 158.5}, {"member": "HF", "note": "Associative.", "ωB97M-V": 111.1, "PBE0-D3(BJ)": 109.5, "r²SCAN-D4": 93.3, "LC-ωPBE-D3(BJ)": 113.7, "ωB97M-V in C-PCM": 119.6}, {"member": "F⁻", "note": "Associative.", "ωB97M-V": 117.5, "PBE0-D3(BJ)": 112.6, "r²SCAN-D4": 98.3, "LC-ωPBE-D3(BJ)": 119.4, "ωB97M-V in C-PCM": 112.1}, {"member": "HF₂⁻", "note": "Associative.", "ωB97M-V": 85.6, "PBE0-D3(BJ)": 88.9, "r²SCAN-D4": 68.6, "LC-ωPBE-D3(BJ)": 94.3, "ωB97M-V in C-PCM": 86.0}]}, {"quantity": "the path's highest free energy above the separate reactants at 25 °C, in kJ/mol", "methods_and_checks": ["Each cluster is a free molecule, whose name gives the bond that breaks after a dash, or as atoms 1 and 2 of its SMILES, and one step's rate isn't a film's etch rate. The functionals' values are def2-TZVPD single points by PySCF 2.15.1, in SMD water unless another continuum is named, on B3LYP-D4's structures, which a learned potential proposed, and with B3LYP-D4's vibrations. Any CCSD(T) is Psi4 1.11's DLPNO, with MP2's correction to the basis limit and ωB97M-V's solvation. The separate reactants are the cluster alone, and the etchant with its waters, each at 1 mol/L but for water, which is pure. Every method's barrier is along the path whose top is the lowest found by ωB97M-V, though it may start from a minimum beside that path, and every method's highest free energy is on that same path, which needn't be the lowest by the other methods. These calculations missed their check against measurements. ωB97M-V's barriers are 13 kJ/mol (17%) off on average for molecules in water, and order 49 of 53 clearly different pairs rightly, but its differences are about as far off as the measured ones are large. Against films' etch rates it's 27 kJ/mol (30%) off for Si, Ge and their compounds, and 44 (54%) too low for metals' oxides. It orders only 24 of 35 clear pairs of films rightly, and wrongly makes nitride faster than silica in dilute HF, and Ge slower than Si in H₂O₂.", {"for": ["OH⁻", "H₃O⁺ (hydrolysis)"], "about": "Water's own path also runs in such a bath, so a barrier above water's doesn't mean that this etchant slows the step."}, {"for": ["H₃O⁺ (hydrolysis)"], "about": "H₃O⁺ has to stay beside the bond, and one of its own few waters attacks, so its barrier is probably higher than in a bath. "}], "members": [{"member": "water", "ωB97M-V": 121.4, "PBE0-D3(BJ)": 116.1, "r²SCAN-D4": 99.1, "LC-ωPBE-D3(BJ)": 119.9, "ωB97M-V in C-PCM": 128.1}, {"member": "OH⁻", "ωB97M-V": 65.6, "PBE0-D3(BJ)": 71.2, "r²SCAN-D4": 53.6, "LC-ωPBE-D3(BJ)": 71.4, "ωB97M-V in C-PCM": 58.8}, {"member": "H₃O⁺ (hydrolysis)", "PBE0-D3(BJ)": 141.1, "r²SCAN-D4": 125.7, "LC-ωPBE-D3(BJ)": 146.9, "ωB97M-V in C-PCM": 158.5}, {"member": "HF", "ωB97M-V": 111.1, "PBE0-D3(BJ)": 109.5, "r²SCAN-D4": 93.3, "LC-ωPBE-D3(BJ)": 113.7, "ωB97M-V in C-PCM": 119.6}, {"member": "F⁻", "ωB97M-V": 97.3, "PBE0-D3(BJ)": 100.5, "r²SCAN-D4": 79.6, "LC-ωPBE-D3(BJ)": 105.5, "ωB97M-V in C-PCM": 91.2}, {"member": "HF₂⁻", "ωB97M-V": 83.0, "PBE0-D3(BJ)": 88.9, "r²SCAN-D4": 60.4, "LC-ωPBE-D3(BJ)": 94.3, "ωB97M-V in C-PCM": 84.1}]}, {"quantity": "the free energy of the whole reaction with the neutral reagent, between separate molecules with no explicit water at 25 °C, in kJ/mol", "methods_and_checks": ["Each cluster is a free molecule, whose name gives the bond that breaks after a dash, or as atoms 1 and 2 of its SMILES, and one step's rate isn't a film's etch rate. The functionals' values are def2-TZVPD single points by PySCF 2.15.1, in SMD water unless another continuum is named, on B3LYP-D4's structures, which a learned potential proposed, and with B3LYP-D4's vibrations. Any CCSD(T) is Psi4 1.11's DLPNO, with MP2's correction to the basis limit and ωB97M-V's solvation. The separate reactants are the cluster alone, and the etchant with its waters, each at 1 mol/L but for water, which is pure.", "Against eight measured equilibria, ωB97M-V's net reactions are 28 kJ/mol (109%) too favourable for the four in which HF replaces a borate's OH, and 6 (47%) off on average for the rest.", {"for": ["HF"], "about": "Against the NBS tables (Wagman et al., J. Phys. Chem. Ref. Data 11, Suppl. 2, 1982), ωB97M-V in SMD hydrates a lone HF 14 kJ/mol (43%) too weakly, and a water 4 kJ/mol (16%) too strongly, which by itself makes the side with HF too high."}], "members": [{"member": "water", "ωB97M-V": -100.3, "PBE0-D3(BJ)": -93.8, "r²SCAN-D4": -103.0, "LC-ωPBE-D3(BJ)": -95.0, "CCSD(T)": -102.2, "ωB97M-V in C-PCM": -105.0}, {"member": "HF", "ωB97M-V": -112.1, "PBE0-D3(BJ)": -104.6, "r²SCAN-D4": -117.7, "LC-ωPBE-D3(BJ)": -104.5, "CCSD(T)": -116.5, "ωB97M-V in C-PCM": -114.3}], "agreement": {"margin": 4.0, "all methods": {"on_each_member's_sign": {"agree": 2, "disagree": 0}, "on_each_pair's_order": {"agree": 1, "disagree": 0}}, "PBE0-D3(BJ) against ωB97M-V": {"on_each_member's_sign": {"agree": 2, "disagree": 0}, "on_each_pair's_order": {"agree": 1, "disagree": 0}, "mean_difference": 7.0, "mean_absolute_difference_as_percent_of_the_mean_size": 6.6, "mean_absolute_difference_in_changes_between_members_as_percent_of_their_mean_size": 8.5}, "r²SCAN-D4 against ωB97M-V": {"on_each_member's_sign": {"agree": 2, "disagree": 0}, "on_each_pair's_order": {"agree": 1, "disagree": 0}, "mean_difference": -4.15, "mean_absolute_difference_as_percent_of_the_mean_size": 3.9, "mean_absolute_difference_in_changes_between_members_as_percent_of_their_mean_size": 24.6}, "LC-ωPBE-D3(BJ) against ωB97M-V": {"on_each_member's_sign": {"agree": 2, "disagree": 0}, "on_each_pair's_order": {"agree": 1, "disagree": 0}, "mean_difference": 6.45, "mean_absolute_difference_as_percent_of_the_mean_size": 6.1, "mean_absolute_difference_in_changes_between_members_as_percent_of_their_mean_size": 19.5}, "CCSD(T) against ωB97M-V": {"on_each_member's_sign": {"agree": 2, "disagree": 0}, "on_each_pair's_order": {"agree": 1, "disagree": 0}, "mean_difference": -3.15, "mean_absolute_difference_as_percent_of_the_mean_size": 3.0, "mean_absolute_difference_in_changes_between_members_as_percent_of_their_mean_size": 21.2}, "ωB97M-V in C-PCM against ωB97M-V": {"on_each_member's_sign": {"agree": 2, "disagree": 0}, "on_each_pair's_order": {"agree": 1, "disagree": 0}, "mean_difference": -3.45, "mean_absolute_difference_as_percent_of_the_mean_size": 3.2, "mean_absolute_difference_in_changes_between_members_as_percent_of_their_mean_size": 21.2}}}]}